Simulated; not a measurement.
{"formula": "Ba2PtH6", "space_group": "Cmce", "property": "lattice thermal conductivity", "of": {"temperature_K": 300}, "method": {"name": "the phonons' Boltzmann equation with three-phonon, four-phonon and isotope scattering, and wave-like tunnelling between branches, on forces from r²SCAN", "program": "The DFT code, and phono3py 4.13, with our own scripts for the force constants, the four-phonon rates and the isotopes' scattering", "known_error": "In our test of r²SCAN near 300 K on 44 crystals that are bonded in three dimensions, it lay typically 13% above single crystals' measured values and 50% above polycrystals', and one in ten was off by a factor of 2. None of those was a metal or a magnet, or held hydrogen. Our first tests had four-phonon rates from the quartic constants alone. With this record's method, on r²SCAN's or r²SCAN+rVV10's forces from the DFT code, 68 crystals' conductivities near 300 K lay a median of 12% above their measured values, and missed them by a factor of 1.3 on average. Most of those have no molecular ion."}, "notes": ["The crystal is taken as perfectly ordered, and any mixing of its elements on one kind of site, as in a solid solution, would usually lower the conductivity, and greatly if their masses differ widely.", "The conductivity is a mean over directions, for the perfect lattice as it is at 0 K, whether or not that survives to this temperature.", "The force constants were fitted to the forces in 78 randomly displaced supercells, with Born charges found by perturbation theory with r²SCAN.", "The strongest bonds set the cubic forces' share, which says little of a loosely held atom.", "The carriers' medians are weighted by the heat that each mode carries, and that of the free path needn't be the product of the other two. These medians follow whichever modes still carry the heat, so more scattering can raise them.", "Branches are counted from the lowest at each wavevector.", "The phonons' mesh has 486 wavevectors, and a listed mode's share of the heat is that of all its equivalent wavevectors together. The modes nearest Γ also stand for the longer waves that the mesh misses, so their shares, and those of the lowest frequencies, depend on the mesh.", "Tunnelling between branches is in the conductivity, and is left out of the shares of the heat and of the medians.", "Hydrogen's zero-point motion is large, and its effect on the force constants is left out. In our test, r²SCAN gave LiH 1.5 times its measured conductivity, and NaH 3 times a pressed pellet's.", "Wavevectors q are in the reciprocal axes of the conventional cell.", "The values leave out spin–orbit coupling.", "The remaining notes are on the crystal's structure and ground state.", "The gap in r²SCAN is typically 20 to 30% too narrow, by our tests."], "structure": {"cell": {"a": 14.505, "b": 5.991, "c": 5.992}, "sites": [["Ba", "8d", 0.3584, 0, 0], ["Pt", "4a", 0, 0, 0], ["H", "8d", 0.114, 0, 0], ["H", "8e", 0.25, 0.2502, 0.25], ["H", "8f", 0, 0.1965, 0.1965]], "relaxed_in": "r²SCAN", "starting_structure": "a calculated one from the Materials Project"}, "values": {"conductivity_W_per_m_K": 2.6, "conductivity_by_axis_W_per_m_K": {"a": 2.3, "b": 2.8, "c": 2.8}, "isotopically_pure_conductivity_W_per_m_K": 2.6, "conductivity_in_100_nm_grains_W_per_m_K": 2.0, "conductivity_by_axis_within_one_100_nm_grain_W_per_m_K": {"a": 1.7, "b": 2.1, "c": 2.2}, "frequency_below_which_heat_is_carried_in_100_nm_grains_cm-1": {"50%": 55, "90%": 96}, "percent_of_heat_by_the_lowest_three_branches_in_100_nm_grains": 47, "lattice_thermal_diffusivity_mm2_per_s": 1.7, "isochoric_heat_capacity_MJ_per_m3_K": 1.54, "heat_carriers": {"median_free_path_nm": 14, "median_speed_km_per_s": 1.5, "median_lifetime_ps": 10, "percent_of_heat_capacity_that_carries_half_the_heat": 3.6}, "frequency_below_which_heat_is_carried_cm-1": {"50%": 46, "90%": 91}, "percent_of_heat_by_frequency_cm-1": {"0 to 20": 14, "20 to 40": 28, "40 to 60": 22, "60 to 80": 18, "80 to 100": 11, "100 to 120": 4, "over 120": 3}, "percent_of_heat_by_branch": {"1": 18, "2": 21, "3": 18, "4": 3, "5": 2, "6": 1, "7 to 54": 37}, "modes_that_carry_the_most_heat": [{"branch": 2, "at": "q = (0, 1/9, 0)", "equivalent_wavevectors": 2, "frequency_cm-1": 13, "speed_km_per_s": 2.0, "lifetime_ps": 190, "percent_of_heat": 3.5}, {"branch": 2, "at": "q = (0, 0, 1/9)", "equivalent_wavevectors": 2, "frequency_cm-1": 13, "speed_km_per_s": 2.1, "lifetime_ps": 180, "percent_of_heat": 3.4}, {"branch": 3, "at": "q = (1/3, 0, 0)", "equivalent_wavevectors": 2, "frequency_cm-1": 24, "speed_km_per_s": 3.0, "lifetime_ps": 60, "percent_of_heat": 3.2}, {"branch": 3, "at": "q = (0, 1/9, 1/9)", "equivalent_wavevectors": 4, "frequency_cm-1": 30, "speed_km_per_s": 3.2, "lifetime_ps": 28, "percent_of_heat": 2.2}, {"branch": 1, "at": "q = (1/3, 1/9, 1/9)", "equivalent_wavevectors": 8, "frequency_cm-1": 20, "speed_km_per_s": 1.7, "lifetime_ps": 32, "percent_of_heat": 1.4}, {"branch": 3, "at": "q = (1/3, 1/9, 1/9)", "equivalent_wavevectors": 8, "frequency_cm-1": 38, "speed_km_per_s": 3.0, "lifetime_ps": 10, "percent_of_heat": 1.4}, {"branch": 1, "at": "q = (1/3, 0, 1/9)", "equivalent_wavevectors": 4, "frequency_cm-1": 17, "speed_km_per_s": 1.7, "lifetime_ps": 55, "percent_of_heat": 1.4}, {"branch": 1, "at": "q = (1/3, 1/9, 0)", "equivalent_wavevectors": 4, "frequency_cm-1": 17, "speed_km_per_s": 1.7, "lifetime_ps": 52, "percent_of_heat": 1.4}], "heat_capacity_weighted_anharmonic_linewidth_percent_of_frequency": 2.7, "cubic_forces_at_classical_thermal_displacements_percent_of_harmonic": 23, "four_phonon_percent_of_heat_carrying_phonons_scattering": 12, "tunnelling_percent_of_conductivity": 6}, "ground_state": {"method": "r²SCAN", "program": "dft", "energy_above_hull_meV_per_atom": 0, "magnetic_order": "none"}, "notes_on_the_results": {"notes": ["The isotopes' scattering is by Tamura's formula, with each atom's density of modes from our own sum over 18,518 wavevectors, in place of phono3py's widths.", "The four-phonon rates are our own sum of the golden rule. Beside the quartic constants, their amplitude has the cubic ones in second order, which cancel much of the quartic term where stiff bonds swing.", "Resonances, which the three-phonon rates already count, are subtracted from the four-phonon ones, and a rate that then falls below zero is set to zero.", "The conductivity along a may not be converged, since the mesh of phonons has no more wavevectors along a than the coarser one that checks it.", "The conductivity would be 14% higher without four-phonon scattering, and unchanged in the relaxation-time approximation.", "Our own correction for the longest sound waves, which phono3py's mesh samples poorly, gives 10% of the conductivity.", "The grains' walls are taken to scatter every phonon. The conductivity in grains includes 0.17 W/(m K) of tunnelling, which was calculated again with the walls' scattering added to the modes' widths. The values by axis within one grain include tunnelling.", "Tunnelling isn't calculated again for the mean values without four-phonon scattering and with one isotope of each element, but is held at 0.17 W/(m K).", "By the fitted force constants, the lowest optical mode at Γ is 50 cm⁻¹, moving the atoms mostly along b, with 91% of its kinetic energy on Pt; and the lowest mode of the waves that double the cell, at the zone-boundary point q = (1, 0, 0), is 41 cm⁻¹, moving the atoms mostly along c, with 99% of its kinetic energy on Ba. A mode can be low because its atoms are heavy, so these shares needn't show which atom is held most loosely.", "A separate calculation of its harmonic spectrum, by frozen waves, found no imaginary mode at its own wavevectors."]}, "run_times": {"this_property": ["Drawing of randomly displaced supercells: 3 s on 4 vCPUs (AMD EPYC).", "r²SCAN single point, 82 runs: from 7 s (54 atoms, 2×2×2 k-mesh) to 26 s (90 atoms, 18 k-points) on 16 vCPUs (AMD EPYC), summing to 15 min.", "r²SCAN DFPT permittivity and Born charges with their ground state (18 atoms, 75 k-points, 6×6×6 k-mesh for the density and further k-points of its own for the field's response): 42 s on 16 vCPUs (AMD EPYC).", "phono3py and our own script, phonon Boltzmann transport with three-phonon scattering and randomly sampled four-phonon processes, after a fit of force constants to given forces (18 atoms, 486 three-phonon q-points): 24 min on 16 vCPUs (AMD EPYC).", "Together these used 11 vCPU-hours."]}}